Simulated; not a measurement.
{"formula": "Tl3Mg2PaS6", "space_group": "C2/m", "property": "Bader charges", "method": {"name": "r²SCAN, with Bader's analysis of the density", "program": "our DFT code", "known_error": "In our tests on over 100 crystals, our DFT code's and VASP's mean charges of an element differed by 0.01 e in the median, and by about 0.3 e at most, in perchlorates, where our DFT code's match a calculation with all the electrons."}, "notes": ["A Bader charge is not an oxidation state: in a salt it's usually smaller, and in an alloy it also counts how the atoms share the space.", "Our own script averages the atoms' charges, and gives any maximum of the density on a bond between two like atoms of a non-metal or metalloid to those atoms.", "The values leave out spin–orbit coupling.", "The remaining notes are on the crystal's structure and ground state.", "Few compounds of Pa have been made, so a missing competing phase is likelier than usual.", "The gap in r²SCAN is typically 20 to 30% too narrow, by our tests.", "With spin–orbit coupling a gap in r²SCAN is usually too narrow, so it needn't be nearer the real one than the gap without."], "values": {"mean_charges_e": {"Tl": 0.61, "Mg": 1.71, "Pa": 2.35, "S": -1.27}, "mean_basin_volumes_Å3": {"Tl": 28.7, "Mg": 6.0, "Pa": 18.5, "S": 29.1}}, "structure": {"cell": {"a": 6.679, "b": 11.573, "c": 7.853, "beta": 106.41}, "sites": [["Tl", "2a", 0, 0, 0], ["Tl", "4g", 0, 0.332, 0], ["Mg", "4h", 0, 0.1666, 0.5], ["Pa", "2d", 0, 0.5, 0.5], ["S", "4i", 0.2317, 0, 0.6931], ["S", "8j", 0.2304, 0.3337, 0.6917]], "relaxed_in": "r²SCAN", "starting_structure": "a calculated one from the Alexandria database"}, "ground_state": {"method": "r²SCAN", "program": "our DFT code", "energy_above_hull_meV_per_atom": 0, "magnetic_order": "none"}, "run_times": {"this_property": ["Our DFT code, r²SCAN single point with Bader charges (12 atoms, 180 k-points): 14 s on 16 vCPUs (AMD EPYC)."]}}